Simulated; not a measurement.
{"film": "amorphous In–Ga–Mg oxide (In:Ga:Mg = 1:1:1)", "defect": "one added H", "series": "Added H atoms in amorphous In–Ga–Mg oxide (In:Ga:Mg = 1:1:1), from site to site", "method": "Plane-wave PAW DFT in our DFT code, at the one k-point (¼, ¼, ¼) and at the film's own fixed lattice. r²SCAN found the structures, with the middle of a smooth cutoff at 330 eV in the searches and then at 540 eV. HSE06, DD-PBE0 and HISS are single points at those structures, at 510 eV. DD-PBE0 has 1/ε∞ = 0.3 of exact exchange, by the film's calculated ε∞, and HISS is a double range-separated hybrid. An even number of electrons was relaxed without spin, and then tested for a lower magnetic state in r²SCAN, but in the hybrids only at saddles with a narrow gap. \"HSE06, relaxed\" is no single point, but has each structure converged again in HSE06. At each charge DFT relaxed starting structures about the site, and for a full shell that stayed there a learned potential proposed more. The lowest form at the site was taken, which needn't be the lowest in the cell. Where hops were searched, it then settled, step by step, into any lower minimum that it reaches with its electrons kept, either over less than 0.2 eV or, if that minimum is no hop away, by a way no higher than its lowest hop. Values are for the settled form unless they say otherwise. H was searched throughout one sphere, of radius 3.5 Å about an O, so its forms lie at different places. At +1 it's a hydroxyl. At −1 it was searched as H⁻ on metal, and separately as a hydroxyl beside two electrons that metals trap within 4.2 Å of the H, and a level takes the lower of those in each method unless it says otherwise. That second search mostly began by drawing two metals together as the O between them made way, or by making room for a lone pair on any Sn, Sb or Ge. It had no learned potential, hops or settling, so how fast its form arises is unknown, and charge 0 wasn't started from it. A formation energy has the Fermi level at the conduction edge, counts O from ½O₂ and H from ½H₂ at rest, and has Kumagai and Oba's correction for a charge's images. A level (q/q′) is the Fermi level at which those charges tie. Levels are counted from the same method's conduction edge in the perfect cell, with its atoms at rest, so a negative one is in the gap and a positive one in the band. That edge is at Γ, from a 2×2×2 mesh. Electrons that spread over more than a quarter of the atoms are the band's, and give no value. Atoms' shares and charges, lengths and harmonic wavenumbers are r²SCAN's. A free energy adds the ideal gas and three modes for each atom that comes or goes, and no other change in the film's vibrations or edges. To see whether the glass itself had relaxed, each full shell's form was undone, with any missing O put back in the best of up to 25 holes. A form one hop away wasn't, and may include such a gain. It's the end of one of the lowest few hops, and others may end lower. A metal counts as bonded to O and to H within 2.65 and 2.45 Å for In, 2.35 and 2.2 Å for Ga and 2.65 and 2.45 Å for Mg. A bond to O is broken or made if it passes that by 0.15 Å on both sides. Coordinates are in Å from the O, the vacant site, the H or the middle of two H.", "film's_making": "The film is modelled by 6 cubic and periodic cells of 154 atoms, with no surface and no hydrogen of their own. They're fully oxidised (In at +3, Ga at +3, Mg at +2), so no cation dopes them, and they have no carriers. A learned potential cooled each from a melt, at 30 K/ps from 1,900 to 700 K, at no pressure. Its cations began mixed at random, and cells so small can't show whether they would separate. r²SCAN relaxed the cells to zero pressure, though a cube keeps a shear stress, mostly of 1 to 2 GPa, and aged them: it put a vacancy (neutral, and +2) or a proton at each O, or a hydride beside each metal atom, relaxed, undid that and relaxed again, and kept forms that were over 0.04 eV lower with no O–O or metal–metal bond. A wider search can still find lower ones. A sputtered or ALD film isn't made so, and its structure may differ.", "known_errors": "A random sample of defects was repeated, across some tens of amorphous oxides of In or Sn with various other cations. At the same structures, 34 r²SCAN levels differed in VASP by 0.03 eV, and 70 formation energies by 0.05 (root mean squares; 2 and 4% of the gap). From each method's conduction edge, 136 levels lay on average 0.53 eV higher in r²SCAN than in the RPA with G₀W₀'s edge, and 0.38 higher in HSE06 (20 and 14% of G₀W₀'s gap). DD-PBE0's and HISS's differed from the RPA's by 2 and 4% of it (root mean squares), though their gaps are 19 and 23% wider. None of those was a one-electron level, or that of a hydroxyl's own search. At 16 sites in ten oxides with other cations than In, Ga and Zn, about 50% more starts were added to r²SCAN's search for a hydroxyl at −1. Fourteen kept their energy within 0.05 eV. One came out 0.09 eV higher, and one 0.74 lower, which lowers its level by about a third of r²SCAN's gap. The following tests are of the same methods in amorphous In–Ga–Zn oxides. At 34 sites r²SCAN's search was repeated with twice the effort and another seed. Of their 60 forms, 49 kept their energy within 0.05 eV. Seven came out lower, by up to 0.4 eV (about 30% of r²SCAN's gap), and four higher, by up to 0.75. Forms in five compositions were relaxed again in cells eight times as large, in r²SCAN at the lower cutoff and with no new search. Some bare vacancies then gave their electrons to the band, and fell by 0.4 to 1.5 eV (30% of r²SCAN's gap or more), so the small cell can hold forms that a film wouldn't. They were all three neutral ones whose filled level lay within 0.3 eV of the conduction edge, three of 13 from there to 0.7, and seven of nine at +1 within 0.6, but none of 13 deeper forms. With electrons kept at the defect, 39 levels moved by 0.05 eV (root mean square; 4% of that gap), and 81 formation energies by 0.06, but 20 others, in which more than five atoms move over 0.5 Å, by 0.18 (15%). Those tests were made before the hydroxyl was searched at −1. With about twice the starts its energy stayed within 0.05 eV at 17 of 24 sites, fell at six, by up to 0.3 eV (about 25% of r²SCAN's gap), and rose at one, by 0.4. A site then also starts from the whole cell's other minima, which lowered about one in eight, by a median of 0.3 eV and up to 1.2. Others may be missed by as much. In cells eight times as large, 20 forms with two electrons trapped beside one H were relaxed again too. Five of the nine whose filled level lay over r²SCAN's conduction edge or within 0.3 eV of it gave them to the band, but none of 11 deeper ones. With their electrons kept, their levels moved by 0.05 eV (root mean square; 3% of r²SCAN's gap). With the hydroxyl, 13 r²SCAN levels differed in VASP by 0.02 eV (2% of the gap), and 11 lay on average 0.57 eV over the RPA's, HSE06's 0.36 over, DD-PBE0's 0.04 under and HISS's 0.06 over (19, 12, 1 and 2% of G₀W₀'s gap). The correction for images puts its whole charge at the H, which by a model of two point charges lowers its level by about 0.02 eV.", "lab_check": "Nothing that this method gives for defects in this film has been checked against measurements. Against six measured amorphous oxides with Sn or Mg, HSE06's gaps were on average 31% too narrow, and HISS's and DD-PBE0's 12 and 15% off (root mean squares). What follows is of the same method in oxides of In, Ga and Zn alone. We found no measured thermodynamic level or formation energy of this defect in an amorphous film, so those and their trends with composition are unchecked. r²SCAN and HSE06 make H a shallow donor in crystalline ZnO, In₂O₃ and β-Ga₂O₃, as H or muonium is observed to be, while DD-PBE0 and HISS put its (+1/−1) level 0.3 eV under β-Ga₂O₃'s conduction edge. In dense amorphous InGaZnO₄ each method makes the lowest H⁺ stabler than the lowest H⁻ up to the conduction edge, in all eight cells, and in HSE06 no neutral atom was stable at any of 58 sites, as measured carriers and muons imply. A hydroxyl beside two trapped electrons, which was searched after that check, is stabler than the cell's lowest H⁺ at the edge in one of them in DD-PBE0 and HISS, and in none in r²SCAN or HSE06. With no bar set, H⁻'s filled level there (at the 50 or so sites where it stood out from the valence band) was on average 27% shallower in HSE06 than a measured state that grows with H but may be OH's, and 3 to 6% deeper in HISS and DD-PBE0. Five of hydrogen's harmonic wavenumbers in crystalline ZnO and In₂O₃ were 5.3% from measured ones in r²SCAN (root mean square, with the stretches' anharmonicity taken out), which just misses our bar of 5%. HSE06's gap of amorphous InGaZnO₄ is 21% under measured ones, and DD-PBE0's and HISS's are 8 to 9% over.", "cell": {"atoms": "In22 Ga22 Mg22 O88", "side_Å": 12.51, "film's_density_g/cm³": 5.2}, "site": "cell 5, site 85, an O that was chosen at random, apart from its cell's others", "cell's_gap_eV": {"r²SCAN": 1.87, "HSE06": 2.89, "DD-PBE0": 4.07, "HISS": 3.83, "HSE06, relaxed": 2.95}, "calculated_static_permittivity_in_the_correction": 12.0, "charges": [{"charge": "+1", "starting_structures": "59, of which 21 went to another place or bonding", "hydrogen_is": "a hydroxyl", "hydrogen": [{"nearest_O_Å": 0.991, "next_O_Å": 1.6, "between_those_O_Å": 2.57, "nearest_O's_metals": "Mg at 1.97 Å (4 O), In at 2.14 Å (5 O)", "Bader_charge_e": 0.62}], "from_the_chosen_site_Å": 3.05, "film's_change": {"furthest_move": "Mg by 1.30 Å", "move_over_0.5_Å": "3 Mg, 1 Ga, 4 O and 1 In", "bonds_broken": "2 In–O, 2 Ga–O and 3 Mg–O", "bonds_made": "3 In–O, 2 Ga–O and 3 Mg–O"}, "atoms_within_3.5_Å_xyz": "H 0.00 0.00 0.00; O -0.62 -0.11 0.77; O 0.83 0.52 -1.26; Mg 0.22 1.08 2.09; Ga -0.13 -0.63 -2.39; O -1.52 1.42 -1.89; In -2.11 -1.63 0.90; Ga -2.73 1.17 -0.58; O 0.93 2.71 0.99; In 0.12 2.68 -1.62; O 0.66 -2.31 -2.04; O 0.99 -2.72 1.27; Ga 2.60 0.83 -1.66; Ga 0.64 -1.76 2.82; Ga 0.55 -3.38 -0.49; O -3.43 -0.07 0.53", "H's_wavenumbers_cm⁻¹": [3165, 1162, 782], "formation_energy_eV": {"r²SCAN": -0.17, "HSE06": 0.0, "DD-PBE0": 0.5, "HISS": 0.34, "HSE06, relaxed": 0.03}, "of_which_the_images'_correction_in_r²SCAN_eV": 0.08, "a_lower_form_one_hop_away": {"hop": "the proton moves to another O", "barrier_in_r²SCAN_eV": 0.53, "formation_energy_eV": {"r²SCAN": -0.85, "HSE06": -0.69, "DD-PBE0": -0.22, "HISS": -0.37, "HSE06, relaxed": -0.67}}}, {"charge": "0", "searched_without": "any start from the hydroxyl beside trapped electrons, which with one electron may be a form too, and the lowest", "starting_structures": "2, of which 2 gave electrons to the conduction band", "no_form": "r²SCAN found none here, and the hybrids weren't tried."}, {"charge": "−1", "searched_as": "H⁻ on metal", "starting_structures": "45, of which 16 went to another place or bonding and 1 gave electrons to the conduction band", "hydrogen_is": "H on metal", "hydrogen": [{"nearest_O_Å": 2.37, "its_metals": "Ga at 1.63 Å (4 O), Mg at 2.09 Å (4 O), Mg at 2.12 Å (4 O), Mg at 2.20 Å (4 O)", "Bader_charge_e": -0.59}], "from_the_chosen_site_Å": 2.01, "film's_change": {"furthest_move": "O by 1.03 Å", "move_over_0.5_Å": "1 O and 1 Mg", "bonds_broken": "1 Mg–O", "bonds_made": "1 Mg–O"}, "atoms_within_3.5_Å_xyz": "H 0.00 0.00 0.00; Ga 0.91 1.35 -0.03; Mg 0.88 -1.35 -1.33; Mg -2.08 0.27 0.29; Mg 0.77 -0.81 1.90; O 1.43 0.59 -1.80; O -1.31 -0.79 1.82; O -1.07 1.89 0.99; O 1.20 -2.13 0.47; O 2.02 0.85 1.43; O -2.17 0.44 -1.65; Mg -1.13 1.11 2.86; O -0.70 -2.48 -2.05; O 1.43 3.10 -0.42", "H's_wavenumbers_cm⁻¹": [1636, 1187, 872], "highest_filled_Kohn–Sham_level_with_over_8%_on_H,_where_near_or_over_the_valence_edge_eV": {"r²SCAN": -1.6, "HSE06": -2.46, "DD-PBE0": -3.59, "HISS": -3.25, "HSE06, relaxed": -2.49}, "formation_energy_eV": {"r²SCAN": 1.08, "HSE06": 0.96, "DD-PBE0": 0.46, "HISS": 0.65, "HSE06, relaxed": 0.91}, "of_which_the_images'_correction_in_r²SCAN_eV": 0.1, "a_lower_form_one_hop_away": {"hop": "from H on metal to a hydroxyl", "barrier_in_r²SCAN_eV": 1.11, "formation_energy_eV": {"r²SCAN": 0.82, "HSE06": 0.59, "DD-PBE0": 0.09, "HISS": 0.28, "HSE06, relaxed": 0.55}}, "to_add_for_a_free_energy_eV": {"for its H, against 0.05 bar of H₂": {"100 °C": 0.35}}}, {"charge": "−1", "searched_as": "a hydroxyl beside two trapped electrons", "starting_structures": "83, of which 27 went to another place or bonding, 12 gave electrons to the conduction band and 8 trapped their charge elsewhere in the film", "hydrogen_is": "a hydroxyl", "hydrogen": [{"nearest_O_Å": 1.004, "next_O_Å": 1.65, "between_those_O_Å": 2.63, "nearest_O's_metals": "Ga at 1.87 Å (4 O), Mg at 2.10 Å (5 O), Mg at 2.20 Å (5 O)", "Bader_charge_e": 0.61}], "trapped_electrons": {"of_the_highest_filled_level": "In with 4 O has 20% (and gains 0.57 e), In with 4 O has 18% (and gains 0.55 e)", "closest_of_those_metals": "In–In at 2.72 Å, against 3.22 in the perfect film"}, "from_the_chosen_site_Å": 2.57, "film's_change": {"furthest_move": "O by 1.08 Å", "move_over_0.5_Å": "2 O and 1 In", "bonds_broken": "3 In–O", "bonds_made": "1 Ga–O"}, "atoms_within_3.5_Å_xyz": "H 0.00 0.00 0.00; O -0.84 -0.11 0.54; O 1.10 0.46 -1.14; Ga -1.89 0.55 -0.86; O 1.18 -1.33 1.73; In 2.41 -0.02 0.59; Mg -0.82 -2.02 1.42; Mg -0.34 0.94 2.41; O 1.41 1.65 1.60; O -1.46 -0.57 -2.31; O -1.36 2.26 -1.27; Mg 0.51 -0.11 -2.95; In 1.01 2.47 -1.44; O -1.21 -3.18 -0.21; O -0.95 2.78 1.88", "H's_wavenumbers_cm⁻¹": [2965, 1270, 941], "trapped_electrons'_Kohn–Sham_level_eV": {"r²SCAN": -0.4, "HSE06": -0.98, "DD-PBE0": -1.99, "HISS": -1.46, "HSE06, relaxed": -1.04}, "formation_energy_eV": {"r²SCAN": 0.49, "HSE06": 0.29, "DD-PBE0": -0.16, "HISS": 0.14, "HSE06, relaxed": 0.25}, "of_which_the_images'_correction_in_r²SCAN_eV": 0.11, "to_add_for_a_free_energy_eV": {"for its H, against 0.05 bar of H₂": {"100 °C": 0.44}}, "relaxed_at_+1,_in_r²SCAN_at_the_lower_cutoff": {"over_the_form_given_at_+1_eV": 0.37, "film's_furthest_atom_from_its_first_place_Å": 1.25}}], "level_(+1/−1)_from_the_conduction_edge_eV": {"r²SCAN": 0.33, "HSE06": 0.14, "DD-PBE0": -0.33, "HISS": -0.1, "HSE06, relaxed": 0.11}, "that_level_with_each_form_at_−1_eV": {"searched as H⁻ on metal": {"r²SCAN": 0.62, "HSE06": 0.48, "DD-PBE0": -0.02, "HISS": 0.15, "HSE06, relaxed": 0.44}, "searched as a hydroxyl beside two trapped electrons": {"r²SCAN": 0.33, "HSE06": 0.14, "DD-PBE0": -0.33, "HISS": -0.1, "HSE06, relaxed": 0.11}}, "that_level_with_the_lower_forms_one_hop_away_eV": {"r²SCAN": 0.67, "HSE06": 0.49, "DD-PBE0": 0.03, "HISS": 0.25, "HSE06, relaxed": 0.46}, "stable_charge_at_the_conduction_edge,_before_any_hop": {"r²SCAN": "+1", "HSE06": "+1", "DD-PBE0": "−1", "HISS": "−1", "HSE06, relaxed": "+1"}, "those_methods_agree_on_it": false, "notes": ["In the first form at −1, the film doesn't go back once the defect is undone, but in r²SCAN stays 0.08 eV over where it began.", "In DD-PBE0 and HISS, the other charge is the stable one after that hop."], "note_on_the_runs": "A run of rough relaxations has up to four, with the time of all and the steps of the longest.", "run_times": ["rough r²SCAN relaxations of a search, in our DFT code, 57 runs (154 to 155 atoms): 96 to 2,111 s each on 4 vCPUs (AMD EPYC, Intel Xeon).", "relaxations with a learned potential, and not DFT, 2 runs (155 atoms): 7 to 8 s each on one shared H100.", "r²SCAN relaxation and single point, in our DFT code, 5 runs (154 to 155 atoms): 142 to 623 s each on 8 vCPUs (AMD EPYC, Intel Xeon).", "single points in HSE06, DD-PBE0, HISS, with the search for lower states, in our DFT code, 4 runs (154 to 155 atoms): 42 to 56 s each on one H100.", "HSE06 relaxation and single point, in our DFT code, 4 runs (154 to 155 atoms): 23 to 33 s each on one H100.", "r²SCAN force constants by finite differences, in our DFT code, 3 runs (155 atoms): 246 to 604 s each on 8 vCPUs (AMD EPYC, Intel Xeon).", "the molecule H₂ in each method, in our DFT code (2 atoms): 104 s on 8 vCPUs (AMD EPYC).", "single points in r²SCAN, HSE06, DD-PBE0, HISS, with the search for lower states, in our DFT code (154 atoms): 167 s on one H100.", "single points in HSE06, with the search for lower states, in our DFT code (154 atoms): 32 s on one H100."]}